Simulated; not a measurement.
{"formula": "C11H20PPd", "space_group": "P-1", "property": "spin–orbit splittings at the band edges", "method": {"name": "r²SCAN with spin–orbit coupling", "program": "dft", "known_error": "In our tests on 11 semiconductors with no atom heavier than tellurium, r²SCAN's split-off energies were typically 5% under the measured ones (in Carrier and Wei, arXiv:cond-mat/0403409), while its gaps are usually too narrow, and its spin splittings have had only one test against measurement (Sakano et al., arXiv:1205.3005)."}, "notes": ["The bands, and so the gap, were made self-consistent with spin–orbit coupling, with no atom moved.", "The crystal has an inversion, which with time reversal keeps every level twofold, so no band's spins are split.", "Coordinates of k are in the reciprocal axes of the conventional cell.", "The remaining notes are on the crystal's structure and ground state.", "In a crystal of molecules, the gap in r²SCAN+rVV10 was typically 35 to 45% narrower than by G₀W₀ in our tests."], "structure": {"cell": {"a": 8.194, "b": 8.303, "c": 9.5, "alpha": 87.48, "beta": 75.89, "gamma": 63.05}, "sites": [["Pd", "2i", 0.077, 0.0467, 0.0919], ["C", "2i", 0.0314, 0.38, 0.3184], ["C", "2i", 0.026, 0.2798, 0.964], ["C", "2i", 0.0699, 0.1651, 0.8378], ["C", "2i", 0.1018, 0.8007, 0.1974], ["C", "2i", 0.161, 0.6013, 0.5972], ["C", "2i", 0.1786, 0.6141, 0.9949], ["C", "2i", 0.2538, 0.6616, 0.0906], ["C", "2i", 0.2517, 0.0234, 0.4011], ["C", "2i", 0.4158, 0.1636, 0.1566], ["C", "2i", 0.4238, 0.8375, 0.3606], ["C", "2i", 0.4859, 0.2448, 0.2549], ["P", "2i", 0.1963, 0.1481, 0.24], ["H", "2i", 0.0173, 0.4672, 0.2277], ["H", "2i", 0.0952, 0.4228, 0.3882], ["H", "2i", 0.1098, 0.8259, 0.3056], ["H", "2i", 0.1206, 0.3291, 0.9841], ["H", "2i", 0.1266, 0.0085, 0.458], ["H", "2i", 0.1508, 0.6765, 0.4997], ["H", "2i", 0.2094, 0.0885, 0.7672], ["H", "2i", 0.2212, 0.6523, 0.6644], ["H", "2i", 0.2578, 0.5191, 0.8997], ["H", "2i", 0.2599, 0.4596, 0.5618], ["H", "2i", 0.2712, 0.1055, 0.4765], ["H", "2i", 0.4028, 0.6095, 0.0848], ["H", "2i", 0.3909, 0.2433, 0.0622], ["H", "2i", 0.3884, 0.3875, 0.2875], ["H", "2i", 0.3769, 0.7648, 0.8031], ["H", "2i", 0.4195, 0.7677, 0.2678], ["H", "2i", 0.4304, 0.7513, 0.4512], ["H", "2i", 0.4446, 0.1511, 0.6692], ["H", "2i", 0.5042, 0.1727, 0.3534], ["H", "2i", 0.4756, 0.973, 0.8874]], "relaxed_in": "r²SCAN+rVV10", "starting_structure": "a measured one from the Crystallography Open Database"}, "values": {"r²SCAN_gap_without_the_coupling_eV": 2.42, "r²SCAN_gap_with_the_coupling_eV": 2.41, "valence_top_at": "zone-boundary point k = (0.5, 0.5, 0.5)", "conduction_bottom_at": "zone-boundary point k = (0, 0, 0.5)", "valence_spin_splitting_meV": 0, "valence_spin_splitting_coefficient_α_eV_Å": 0, "conduction_spin_splitting_meV": 0, "conduction_spin_splitting_coefficient_α_eV_Å": 0}, "ground_state": {"method": "r²SCAN+rVV10", "program": "dft", "energy_above_hull_meV_per_atom": 128, "magnetic_order": "none"}, "notes_on_the_results": {"notes": ["Without the coupling, neither edge is a threefold level that lies clear of the other bands, so no split-off energy is given.", "The remaining notes are on the crystal's structure and ground state.", "Its volume ends 5% smaller than in the measured structure from which it began. The calculation leaves out thermal and zero-point expansion."]}, "run_times": {"this_property": ["r²SCAN single point, 2 runs (66 atoms): 7 s (18 k-points) and 20 s (80 k-points) on 16 vCPUs (AMD EPYC).", "r²SCAN single point with band energies, 3 runs (66 atoms, 18 k-points): from 12 s (bands at 15 k-points) to 29 s (bands at 97 k-points) on 16 vCPUs (AMD EPYC), summing to 55 s.", "r²SCAN+SOC single point with band energies (66 atoms, 18 k-points, with a search for the band edges over many further k-points): 27 s on 16 vCPUs (AMD EPYC).", "Together these used 29 vCPU-minutes."]}}